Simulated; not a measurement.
{"formula": "HfZrP2S2", "space_group": "Imm2", "property": "optical response and colour of a metal", "method": {"name": "r²SCAN", "program": "dft", "known_error": "In our tests on 21 metals, its reflectance near 633 nm missed the measured one by 4 percentage points in the median, but by 19 to 28 in copper, TiN and AuAl₂, and in an earlier test by 38 in VN."}, "notes": ["The spectrum is that of independent particles, without local fields or spin–orbit coupling. The free electrons' damping isn't calculated, but taken as 0.1 eV. The transitions between bands are smeared by 0.1 eV, and their lifetimes, which would smooth peaks and dips, are left out.", "A reflectance is a flat surface's at normal incidence, and the colour is that of its mirror reflection in daylight. They and ε are means over polarisations. The film is free-standing and has that mean ε, and the sunlight is AM1.5G. The sphere is far smaller than the wavelength, and a value for a range is a mean over photon energy.", "The lowest plasmon is taken as the first energy at which ε₁ rises through zero with an ε₂ under 2, or under 5 if that zero is sharp. The strongest peak of energy loss can lie far higher. Over 8 eV ε₁ often grazes zero, so the plasmon can be many eV wide, and another zero could have counted. Its energy hasn't been tested against measurement."], "values": {"unscreened_plasma_energy_of_free_electrons_eV": 1.81, "least_unscreened_plasma_energy_over_polarisations_eV": 0.81, "polarisation_of_plasmon_and_onset": "along a", "lowest_plasmon_eV": 20.45, "interband_onset_eV": null, "reflectance_percent": {"450 nm": 43, "550 nm": 37, "633 nm": 33, "650 nm": 32}, "permittivity_at_633_nm": {"ε1": 13, "ε2": 4.1}, "interband_ε2": {"0.5 eV": 16, "0.75 eV": 9.0, "1 eV": 6.8, "1.25 eV": 4.9, "1.5 eV": 4.1, "2 eV": 4.2, "3 eV": 16, "5 eV": 13}, "colour_CIELAB": {"L*": 67, "a*": -2, "b*": -7, "C*": 7}, "sunlight_absorbed_by_an_opaque_piece_percent": 62, "daylight_through_a_10_nm_film_percent": 43, "width_of_hyperbolic_range_eV": 0.3, "absorption_of_a_small_sphere_in_water_um2_per_um3": {"400 to 700 nm": 5.2, "700 to 1350 nm": 5.8}, "mean_interband_ε2_from_800_to_2500_nm": 7.2}, "structure": {"cell": {"a": 3.561, "b": 4.896, "c": 12.327}, "sites": [["Hf", "2a", 0, 0, 0], ["Zr", "2a", 0, 0, 0.2673], ["P", "4d", 0, 0.2277, 0.6329], ["S", "2b", 0, 0.5, 0.3487], ["S", "2b", 0, 0.5, 0.9221]], "relaxed_in": "r²SCAN", "starting_structure": "a calculated one from the Open Quantum Materials Database"}, "ground_state": {"method": "r²SCAN", "program": "dft", "energy_above_hull_meV_per_atom": 0, "magnetic_order": "none"}, "notes_on_the_results": {"notes": ["The free electrons' plasma energy is 1.81 eV (2.9 along a, 0.9 along b and 0.8 along c). The plasmon is given for light polarised along a, where the crystal conducts best. That polarisation's ε₁ first rises through zero at 1.37 eV, but with an ε₂ of 5.0 that is too damped to count as a plasmon. With such a loss a zero counts only if its width is under a fifth of its energy, and this one's width is 0.60 eV. The lowest zero that is sharp, or has little loss, is the plasmon at 20.45 eV.", "Up to 8 eV, the mean ε₂ of the transitions between bands has local peaks of 16 at 3.1 eV and 16 at 4.1 eV. For light polarised along a, the ε₂ of the transitions between bands is already over 1 at 0.3 eV, the lowest energy that is looked at, so no onset is given. A clear window, in which it stays under 1 just above the plasmon, is looked for only where the plasmon lies under 5 eV.", "At 633 nm, by axis, ε is 7.8 + 2.2i along a, 20 + 4.5i along b and 12 + 5.8i along c. Depending on the polarisation, it reflects 24% along a, 41% along b and 34% along c, a contrast of 18 points by the unrounded values.", "Between 0.5 and 5 eV, a small sphere of it in water absorbs with its most prominent peak at 1.32 eV, where its cross-section for each volume is 8.3 μm² per μm³ and ε is −0.92 + 5.6i for the polarisation that absorbs most. By 5 eV that cross-section has risen further, to 38. The sphere's plasmon needs ε₁ near −3.5 and a small ε₂.", "From 0.43 eV to 0.73 eV the crystal is hyperbolic: ε₁ is negative for one polarisation and positive for another, and in both larger in size than ε₂. The loss matters least at 0.56 eV, where ε is −39 + 28i along a, 10 + 4.2i along b and 17 + 9.7i along c. Its lower end is set by the negative ε₁, and just beyond it ε is −62 + 63i along a. Its upper end is set by the negative ε₁, and just beyond it ε is −16 + 16i along a."]}, "run_times": {"this_property": ["r²SCAN single point with independent-particle optics (6 atoms, 560 k-points, 140-point k-mesh for the optics, 74 bands, k·p interpolation between the k-points): 40 s on 4 vCPUs (AMD EPYC)."]}}